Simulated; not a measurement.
{"material": "amorphous Co₆₈Nb₁₈Hf₁₄", "nominal_atomic_percent": {"Co": 68.0, "Hf": 14.0, "Nb": 18.0}, "how_its_cells_were_made": "The learned potential PET-OMat-S 1.0 cooled 4 melts of about 100 atoms (starting temperature 1900 to 2100 K) at 15 to 45 K/ps, with its pressure corrected to DFT's, to 45% of their starting temperature, and then to 300 K in a few ps. VASP, in r²SCAN at one k-point, with collinear spin from a ferromagnetic start, then relaxed each glass's atoms and volume at 0 K. So fast a quench leaves more disorder than a real glass has, and the composition may really crystallise or unmix.", "cell": "Number 3 of 4. One cell's values scatter about the glass's.", "atoms_in_the_cell": {"Co": 68, "Hf": 14, "Nb": 18}, "structure": {"method": "A learned potential's quench, relaxed in r²SCAN by VASP.", "cubic_cell_side_angstrom": 11.04, "positions_angstrom": {"Co": [[3.93, 3.13, 7.2], [1.28, 8.89, 9.85], [7.03, 5.51, 8.6], [10.13, 1.56, 3.39], [1.98, 10.15, 6.19], [1.67, 3.23, 6.73], [10.86, 5.76, 1.01], [0.11, 6.57, 9.83], [8.71, 3.64, 8.4], [7.71, 1.12, 3.34], [9.19, 6.09, 5.29], [10.97, 3.44, 1.81], [6.67, 5.38, 4.49], [1.82, 7.09, 0.38], [8.83, 8.35, 6.5], [3.73, 8.38, 10.7], [0.54, 1.17, 5.75], [7.07, 6.7, 6.47], [3.34, 7.39, 2.1], [0.21, 2.47, 10.74], [9.29, 6.94, 2.35], [10.59, 8.33, 0.38], [5.15, 1.13, 7.38], [2.9, 0.24, 2.71], [10.18, 8.18, 4.49], [5.74, 8.57, 5.77], [11.02, 5.84, 3.61], [8.38, 9.73, 10.55], [10.16, 3.9, 6.39], [4.68, 6.51, 5.21], [1.41, 2.02, 3.24], [4.26, 10.36, 6.34], [1.32, 8.14, 5.03], [0.46, 5.89, 5.95], [4.46, 4.71, 9.13], [0.69, 10.54, 8.08], [3.98, 2.82, 3.03], [4.63, 5.28, 3.06], [7.11, 5.96, 2.13], [6.88, 10.8, 1.2], [7.8, 4.3, 6.35], [3.35, 8.12, 6.54], [5.7, 1.88, 0.8], [6.29, 9.96, 7.94], [8.91, 1.59, 9.69], [7.51, 1.58, 7.44], [6.56, 9.75, 3.38], [1.86, 0.62, 9.94], [10.01, 4.3, 10.24], [6.17, 3.23, 8.1], [0.58, 4.92, 8.25], [9.92, 8.47, 9.06], [2.53, 1.08, 7.57], [2.66, 6.94, 9.11], [5.47, 7.46, 3.2], [7.1, 8.26, 1.53], [8.68, 4.53, 1.18], [5.43, 4.96, 6.72], [2.5, 6.35, 4.44], [4.31, 10.98, 0.2], [8.95, 10.4, 4.58], [10.66, 9.97, 6.02], [4.27, 3.95, 0.66], [0.41, 0.73, 1.49], [7.6, 8.07, 8.53], [4.8, 9.25, 1.72], [2.11, 2.96, 9.06], [3.46, 4.07, 4.93]], "Hf": [[0.85, 7.9, 7.52], [8.93, 10.55, 7.89], [5.95, 2.82, 5.21], [9.21, 9.8, 2.12], [8.41, 6.84, 10.77], [10.9, 2.05, 8.19], [5.03, 6.29, 0.43], [8.9, 4.11, 3.62], [6.93, 3.76, 10.45], [3.48, 9.94, 8.78], [3.63, 9.23, 4.05], [5.07, 7.21, 8.2], [2.23, 4.91, 2.28], [2.6, 2.06, 0.94]], "Nb": [[6.71, 0.73, 9.82], [2.14, 4.83, 10.39], [9.36, 6.08, 7.84], [2.81, 5.47, 7.08], [4.27, 2.09, 9.62], [6.04, 9.02, 10.46], [7.73, 7.85, 4.17], [6.29, 3.55, 2.29], [9.02, 1.78, 5.61], [6.7, 10.88, 5.55], [0.75, 3.76, 4.6], [0.8, 7.82, 2.56], [3.1, 1.4, 5.09], [8.83, 1.85, 1.11], [5.23, 0.71, 2.98], [10.58, 10.83, 10.42], [0.73, 10.53, 3.82], [2.12, 9.82, 0.95]]}}, "density": {"method": "The volume that VASP's r²SCAN gave after the learned potential's quench.", "known_error": "Against 31 measured amorphous metals it was 3% high on average, and its root-mean-square error in a change was 9%.", "g_per_cm3": 10.1}}